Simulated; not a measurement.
{"formula": "Rb3Fe(PO4)2", "space_group": "C2/m", "property": "band gap", "method": {"name": "HSE06, without phonons or spin–orbit coupling", "program": "dft", "known_error": "In our tests on 44 magnetic insulators of 3d metals, HSE06 missed the measured gap, mostly an edge of absorption, by 0.7 eV on average, and was usually too wide."}, "notes": ["Whether the gap is direct is judged in the zone of the magnetic cell, which is twice as large as the crystal's primitive cell and folds its bands.", "Excitations within a partly filled d shell can absorb light far below this gap.", "The remaining notes are on the crystal's structure and ground state.", "r²SCAN+U can choose the wrong magnetic order, or give one to a crystal that really has none."], "structure": {"cell": {"a": 9.325, "b": 5.446, "c": 8.044, "beta": 90.48}, "sites": [["Rb", "2a", 0, 0, 0], ["Rb", "4i", 0.3435, 0, 0.7641], ["Fe", "2c", 0, 0, 0.5], ["P", "4i", 0.3253, 0, 0.297], ["O", "4i", 0.1619, 0, 0.3342], ["O", "4i", 0.3425, 0, 0.1087], ["O", "8j", 0.1039, 0.2666, 0.6301]], "relaxed_in": "r²SCAN+U (U = 2.5 eV on Fe)", "starting_structure": "a calculated one, made by putting other elements into a structure from the Materials Project or the Crystallography Open Database and relaxing it with the learned potential PET-OMat"}, "values": {"band_gap_eV": 3.44, "gap_type": "direct", "least_direct_gap_eV": 3.44, "sizes_of_the_largest_moments_within_atomic_spheres_μB": {"Fe": 4.14}}, "ground_state": {"method": "r²SCAN+U", "program": "dft", "energy_above_hull_meV_per_atom": 0, "band_gap_eV": 2.33, "magnetic_order": "antiferromagnetic"}, "run_times": {"this_property": ["HSE06 single point with band energies (28 atoms, 18 k-points, bands at 9 k-points, spin-polarised): 31 s on 16 vCPUs (AMD EPYC)."]}}